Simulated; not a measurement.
{"series": "The ions of FeOFₙ, in the gas", "what_changes": "the number of F ligands, n", "about": "These values are gathered from the members' own records, and the series may have further members that aren't given here. A pair of members is compared in the methods that have both. The methods disagree on it if two put it in opposite orders, each by more than any stated margin, and it's otherwise too close to tell if one is within that margin. Signs are counted likewise. A percentage is null where the mean size is within the margin. Agreement between methods doesn't show that they're right.", "quantities": [{"quantity": "the vertical ionisation energy, in eV", "methods_and_checks": ["Single points in PySCF, in a triple-zeta basis with diffuse functions (quadruple zeta for CCSD(T)), on ωB97X-D3(BJ) structures, with a shared spin–orbit shift and, unless the value is vertical, zero-point energy. A member may never have been made. The check that follows covers only the members that are marked as within it. On 24 measured vertical ionisation energies of transition metals' compounds (d⁰ and d¹⁰ halides and oxides, metallocenes and two carbonyls), ωB97M-V is off by a mean of 0.22 eV (2.3%), which passes the limit of 5% that was set beforehand, as do its trends."], "members": [{"member": "FeO", "note": "It's within the check. The double hybrid lies 0.75 eV outside the other functionals' range for this value. Either side may be wrong, as where one determinant describes a species badly.", "ωB97M-V": 8.67, "PBE0-D3(BJ)": 8.63, "r²SCAN-D4": 8.7, "B2GP-PLYP-D3(BJ)": 7.88, "CCSD(T)": 8.48}, {"member": "FeOF", "note": "In ωB97M-V, FeOF⁺ at the neutral's structure is a mixture of spins (⟨S²⟩ is 6.71, against 6.00 for a pure quintet), and no energy is corrected for that. The quartet of FeOF lies too close to its sextet to be sure of its spin.", "ωB97M-V": 11.13, "PBE0-D3(BJ)": 11.08, "r²SCAN-D4": 11.03, "B2GP-PLYP-D3(BJ)": 11.57, "CCSD(T)": 11.28}, {"member": "FeOF2", "note": "In ωB97M-V, FeOF2⁺ at the neutral's structure is a mixture of spins (⟨S²⟩ is 4.49, against 3.75 for a pure quartet), and no energy is corrected for that. In the reference determinant of B2GP-PLYP-D3(BJ), FeOF2 is a mixture of spins (⟨S²⟩ is 6.86, against 6.00 for a pure quintet), which makes B2GP-PLYP-D3(BJ) less sure. Its own record has more doubts.", "ωB97M-V": 11.92, "PBE0-D3(BJ)": 11.77, "r²SCAN-D4": 11.38, "B2GP-PLYP-D3(BJ)": 11.71, "CCSD(T)": 11.97}], "agreement": {"margin": 0.05, "all methods": {"on_each_member's_sign": {"agree": 3, "disagree": 0}, "on_each_pair's_order": {"agree": 3, "disagree": 0}}, "PBE0-D3(BJ) against ωB97M-V": {"on_each_member's_sign": {"agree": 3, "disagree": 0}, "on_each_pair's_order": {"agree": 3, "disagree": 0}, "mean_difference": -0.08, "mean_absolute_difference_as_percent_of_the_mean_size": 0.8, "mean_absolute_difference_in_changes_between_members_as_percent_of_their_mean_size": 3.4}, "r²SCAN-D4 against ωB97M-V": {"on_each_member's_sign": {"agree": 3, "disagree": 0}, "on_each_pair's_order": {"agree": 3, "disagree": 0}, "mean_difference": -0.203, "mean_absolute_difference_as_percent_of_the_mean_size": 2.1, "mean_absolute_difference_in_changes_between_members_as_percent_of_their_mean_size": 17.5}, "B2GP-PLYP-D3(BJ) against ωB97M-V": {"on_each_member's_sign": {"agree": 3, "disagree": 0}, "on_each_pair's_order": {"agree": 3, "disagree": 0}, "mean_difference": -0.187, "mean_absolute_difference_as_percent_of_the_mean_size": 4.5, "mean_absolute_difference_in_changes_between_members_as_percent_of_their_mean_size": 37.8}, "CCSD(T) against ωB97M-V": {"on_each_member's_sign": {"agree": 3, "disagree": 0}, "on_each_pair's_order": {"agree": 3, "disagree": 0}, "mean_difference": 0.00333, "mean_absolute_difference_as_percent_of_the_mean_size": 1.2, "mean_absolute_difference_in_changes_between_members_as_percent_of_their_mean_size": 10.5}}}, {"quantity": "the adiabatic ionisation energy, in eV", "methods_and_checks": ["Single points in PySCF, in a triple-zeta basis with diffuse functions (quadruple zeta for CCSD(T)), on ωB97X-D3(BJ) structures, with a shared spin–orbit shift and, unless the value is vertical, zero-point energy. A member may never have been made. Each ion has the lowest form that any start reached. Other isomers weren't searched for, and may lie lower. The check that follows covers only the members that are marked as within it. On 23 measured adiabatic ionisation energies of transition metals' compounds (small oxides, carbonyls, Cp compounds and three monofluorides), ωB97M-V is off by a mean of 0.22 eV (2.9%), which passes the limit of 5% that was set beforehand, as do its trends."], "members": [{"member": "FeO", "note": "It's within the check. The double hybrid lies 0.73 eV outside the other functionals' range for this value. Either side may be wrong, as where one determinant describes a species badly.", "ωB97M-V": 8.66, "PBE0-D3(BJ)": 8.63, "r²SCAN-D4": 8.7, "B2GP-PLYP-D3(BJ)": 7.89, "CCSD(T)": 8.47}, {"member": "FeOF", "note": "The methods disagree on the spin of FeOF⁺: the triplet is lower in B2GP-PLYP-D3(BJ), by up to 0.04 eV. The relaxed FeOF⁺ is taken as the quintet in every method. The methods disagree on the spin of FeOF⁺: the septet is lower in B2GP-PLYP-D3(BJ), by up to 0.09 eV. The relaxed FeOF⁺ is taken as the quintet in every method. Its own record has more doubts.", "ωB97M-V": 10.82, "PBE0-D3(BJ)": 10.76, "r²SCAN-D4": 10.33, "B2GP-PLYP-D3(BJ)": 11.59, "CCSD(T)": 10.77}, {"member": "FeOF2", "note": "The methods disagree on the spin of FeOF2⁺: the sextet is lower in B2GP-PLYP-D3(BJ), by up to 0.66 eV. The relaxed FeOF2⁺ is taken as the quartet in every method. In the reference determinant of B2GP-PLYP-D3(BJ), FeOF2 is a mixture of spins (⟨S²⟩ is 6.86, against 6.00 for a pure quintet), which makes B2GP-PLYP-D3(BJ) less sure. Its own record has more doubts.", "ωB97M-V": 11.72, "PBE0-D3(BJ)": 11.56, "r²SCAN-D4": 11.23, "B2GP-PLYP-D3(BJ)": 11.49, "CCSD(T)": 11.81}], "agreement": {"margin": 0.05, "all methods": {"on_each_member's_sign": {"agree": 3, "disagree": 0}, "on_each_pair's_order": {"agree": 2, "disagree": 1}}, "PBE0-D3(BJ) against ωB97M-V": {"on_each_member's_sign": {"agree": 3, "disagree": 0}, "on_each_pair's_order": {"agree": 3, "disagree": 0}, "mean_difference": -0.0833, "mean_absolute_difference_as_percent_of_the_mean_size": 0.8, "mean_absolute_difference_in_changes_between_members_as_percent_of_their_mean_size": 4.2}, "r²SCAN-D4 against ωB97M-V": {"on_each_member's_sign": {"agree": 3, "disagree": 0}, "on_each_pair's_order": {"agree": 3, "disagree": 0}, "mean_difference": -0.313, "mean_absolute_difference_as_percent_of_the_mean_size": 3.3, "mean_absolute_difference_in_changes_between_members_as_percent_of_their_mean_size": 17.3}, "B2GP-PLYP-D3(BJ) against ωB97M-V": {"on_each_member's_sign": {"agree": 3, "disagree": 0}, "on_each_pair's_order": {"agree": 2, "disagree": 1}, "mean_difference": -0.0767, "mean_absolute_difference_as_percent_of_the_mean_size": 5.7, "mean_absolute_difference_in_changes_between_members_as_percent_of_their_mean_size": 50.3}, "CCSD(T) against ωB97M-V": {"on_each_member's_sign": {"agree": 3, "disagree": 0}, "on_each_pair's_order": {"agree": 3, "disagree": 0}, "mean_difference": -0.05, "mean_absolute_difference_as_percent_of_the_mean_size": 1.1, "mean_absolute_difference_in_changes_between_members_as_percent_of_their_mean_size": 9.2}}}, {"quantity": "the adiabatic electron affinity, in eV", "methods_and_checks": ["Single points in PySCF, in a triple-zeta basis with diffuse functions (quadruple zeta for CCSD(T)), on ωB97X-D3(BJ) structures, with a shared spin–orbit shift and, unless the value is vertical, zero-point energy. A member may never have been made. Each ion has the lowest form that any start reached. Other isomers weren't searched for, and may lie lower. The check that follows covers only the members that are marked as within it. On 36 measured adiabatic electron affinities of transition metals' compounds (mostly oxides and carbonyls, with only two halides), ωB97M-V is off by a mean of 0.20 eV (9.8%), which passes the limit of 12% that was set beforehand, as do its trends."], "members": [{"member": "FeO", "note": "It's within the check. In ωB97M-V, FeO⁻ is a mixture of spins (⟨S²⟩ is 4.30, against 3.75 for a pure quartet), and no energy is corrected for that.", "ωB97M-V": 1.58, "PBE0-D3(BJ)": 1.38, "r²SCAN-D4": 1.38, "B2GP-PLYP-D3(BJ)": 1.89, "CCSD(T)": 1.51}, {"member": "FeOF", "note": "The quartet of FeOF lies too close to its sextet to be sure of its spin.", "ωB97M-V": 2.54, "PBE0-D3(BJ)": 2.31, "r²SCAN-D4": 2.23, "B2GP-PLYP-D3(BJ)": 2.26, "CCSD(T)": 2.2}, {"member": "FeOF2", "note": "The double hybrid lies 1.10 eV outside the other functionals' range for this value. Either side may be wrong, as where one determinant describes a species badly. In B2GP-PLYP-D3(BJ) the adiabatic affinity is above the vertical detachment energy, by up to 0.40 eV in electronic energy, which a method's own lowest structures and states couldn't give. These are single points on ωB97X-D3(BJ)'s, so at least one of the two values is poor there. Its own record has more doubts.", "ωB97M-V": 3.83, "PBE0-D3(BJ)": 3.61, "r²SCAN-D4": 3.1, "B2GP-PLYP-D3(BJ)": 4.92, "CCSD(T)": 3.7}], "agreement": {"margin": 0.05, "all methods": {"on_each_member's_sign": {"agree": 3, "disagree": 0}, "on_each_pair's_order": {"agree": 3, "disagree": 0}}, "PBE0-D3(BJ) against ωB97M-V": {"on_each_member's_sign": {"agree": 3, "disagree": 0}, "on_each_pair's_order": {"agree": 3, "disagree": 0}, "mean_difference": -0.217, "mean_absolute_difference_as_percent_of_the_mean_size": 8.2, "mean_absolute_difference_in_changes_between_members_as_percent_of_their_mean_size": 1.3}, "r²SCAN-D4 against ωB97M-V": {"on_each_member's_sign": {"agree": 3, "disagree": 0}, "on_each_pair's_order": {"agree": 3, "disagree": 0}, "mean_difference": -0.413, "mean_absolute_difference_as_percent_of_the_mean_size": 15.6, "mean_absolute_difference_in_changes_between_members_as_percent_of_their_mean_size": 23.6}, "B2GP-PLYP-D3(BJ) against ωB97M-V": {"on_each_member's_sign": {"agree": 3, "disagree": 0}, "on_each_pair's_order": {"agree": 3, "disagree": 0}, "mean_difference": 0.373, "mean_absolute_difference_as_percent_of_the_mean_size": 21.1, "mean_absolute_difference_in_changes_between_members_as_percent_of_their_mean_size": 60.9}, "CCSD(T) against ωB97M-V": {"on_each_member's_sign": {"agree": 3, "disagree": 0}, "on_each_pair's_order": {"agree": 3, "disagree": 0}, "mean_difference": -0.18, "mean_absolute_difference_as_percent_of_the_mean_size": 6.8, "mean_absolute_difference_in_changes_between_members_as_percent_of_their_mean_size": 12.0}}}, {"quantity": "the peak of the total cross section for ionisation by electrons, in Å²", "methods_and_checks": ["The binary-encounter-Bethe (BEB) model, on PySCF's Hartree–Fock orbitals with its threshold moved to DFT's ionisation energy, or on G₀W₀'s levels from ωB97X-D3(BJ). Both have core potentials beyond Ne. On 1 measured peak cross section of a transition metal's compound, BEB on Hartree–Fock's levels is off by 0.30 Å² (2.0%), but that is too few to judge."], "members": [{"member": "FeO", "note": "Hartree–Fock's electronic state is only partly like DFT's, so the sum on its levels is rougher than usual.", "BEB on Hartree–Fock's levels": 4.81, "BEB on G₀W₀'s levels": 6.36}, {"member": "FeOF", "note": "The quartet of FeOF lies too close to its sextet to be sure of its spin.", "BEB on Hartree–Fock's levels": 5.62, "BEB on G₀W₀'s levels": 6.35}, {"member": "FeOF2", "note": "In the reference determinant of B2GP-PLYP-D3(BJ), FeOF2 is a mixture of spins (⟨S²⟩ is 6.86, against 6.00 for a pure quintet), which makes B2GP-PLYP-D3(BJ) less sure. In B2GP-PLYP-D3(BJ), FeOF2 slid away from the electronic state that it started in.", "BEB on Hartree–Fock's levels": 5.73, "BEB on G₀W₀'s levels": 7.12}], "agreement": {"BEB on G₀W₀'s levels against BEB on Hartree–Fock's levels": {"on_each_member's_sign": {"agree": 3, "disagree": 0}, "on_each_pair's_order": {"agree": 2, "disagree": 1}, "mean_difference": 1.22, "mean_absolute_difference_as_percent_of_the_mean_size": 22.7, "mean_absolute_difference_in_changes_between_members_as_percent_of_their_mean_size": 89.1}}}, {"quantity": "the mean static electronic polarisability, in Å³", "methods_and_checks": ["ωB97M-V without its VV10 term, in PySCF, with all electrons in x2c-TZVPPall and diffuse functions. The polarisability is the electronic part alone, from the dipole in small static fields. The check that follows covers only the members that are marked as within it. On 16 measured polarisabilities (of hydrides, halides, three metallocenes and OsO4), ωB97M-V is off by a mean of 0.31 Å³ (3.6%), which passes the limit of 6% that was set beforehand, as do its trends."], "members": [{"member": "FeO", "ωB97M-V": 5.92}, {"member": "FeOF", "note": "The quartet of FeOF lies too close to its sextet to be sure of its spin.", "ωB97M-V": 4.74}, {"member": "FeOF2", "note": "In the reference determinant of B2GP-PLYP-D3(BJ), FeOF2 is a mixture of spins (⟨S²⟩ is 6.86, against 6.00 for a pure quintet), which makes B2GP-PLYP-D3(BJ) less sure. In B2GP-PLYP-D3(BJ), FeOF2 slid away from the electronic state that it started in.", "ωB97M-V": 4.8}]}]}